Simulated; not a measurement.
{"formula": "Sr2AlRhO6", "space_group": "Fm-3m", "property": "plasma frequency and Fermi velocity", "method": {"name": "r²SCAN", "program": "The DFT code and BoltzTraP2 26.3.1", "known_error": "In our tests on 28 metals, its plasma frequencies missed the measured ones by 13% in the median and were mostly too high, most of all in the magnets Fe and FeSn, at 1.7 and 2.6 times the measured."}, "notes": ["BoltzTraP2 interpolated the bands from 1362 irreducible k-points. The sums over the Fermi surface are at 300 K, without spin–orbit coupling, averaged over magnetic domains. The plasma frequency is Drude's, unscreened. All electrons are taken to have one mean free path λ, which isn't calculated. Correlations that make electrons heavier are left out.", "These are the figures of the magnetic order that is given, and can change much with that order.", "The remaining notes are on the crystal's structure and ground state.", "Without a U, r²SCAN can turn an insulating oxide or halide with moments into a metal.", "r²SCAN can give a metal moments that are too large, or that the real one lacks, and can choose the wrong order."], "caution": "The crystal's structure or ground state is in some doubt; see the notes after the results.", "values": {"plasma_frequency_eV": 2.08, "rms_fermi_velocity_1e5_m_per_s": 2.61, "resistivity_times_mean_free_path_1e-16_ohm_m2": 30.1}, "structure": {"cell": {"a": 7.687}, "sites": [["Sr", "8c", 0.25, 0.25, 0.25], ["Al", "4a", 0, 0, 0], ["Rh", "4b", 0.5, 0.5, 0.5], ["O", "24e", 0.2461, 0, 0]], "relaxed_in": "r²SCAN", "starting_structure": "a calculated one from the Alexandria database"}, "ground_state": {"method": "r²SCAN", "program": "dft", "energy_above_hull_meV_per_atom": 0, "magnetic_order": "antiferromagnetic"}, "notes_on_the_results": {"notes": ["On their own k-mesh, these sums have 0.28 states per eV and atom at the Fermi level.", "The remaining notes are on the crystal's structure and ground state.", "The crystal's relaxation began in space group I4/m with 10 atoms in the primitive cell, and ended within 0.03 Å of the higher symmetry of space group Fm-3m.", "Against the structure on which the magnetic orders were first compared, the lowest one's relaxation shifts atoms by up to 0.04 Å.", "The ground state leaves out spin–orbit coupling, which is strong on Rh, and can change or remove the moments, and with them the order and any gap."]}, "run_times": {"this_property": ["r²SCAN single point with band energies, 7 runs (20 atoms, 512 k-points, spin-polarised): from 61 s (bands at 454 k-points) to 2.2 min (bands at 320 k-points) on 16 vCPUs (AMD EPYC), summing to 9.5 min.", "BoltzTraP2, band interpolation and Boltzmann transport, 3 runs (20 atoms, 10 bands): from 4 s (181 irreducible k-points) to 9 s (1,362 irreducible k-points) on 4 vCPUs (AMD EPYC), summing to 17 s.", "Together these used 2.5 vCPU-hours."]}}